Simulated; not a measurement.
{"formula": "YZnIn6", "space_group": "P4/mmm", "property": "orbital make-up of the electronic states", "method": {"name": "r²SCAN, with Löwdin's projections of the states", "program": "our DFT code", "known_error": "In our tests on 61 crystals, our DFT code and VASP agreed within 0.05 eV on a centre and 1 point on a share nine times in ten, but another choice of orbitals often changes a share by 10 to 60% of itself, and typically moves a centre by 0.1 eV, or by 0.3 for an early metal's d and 0.7 for a metal's p."}, "notes": ["Our DFT code projects the states on free atoms' orbitals, made orthogonal by Löwdin's method, and our own script averages over energy, so counts and shares are approximate.", "A shell's centre is the mean energy of the middle 80% of its filled states, over all its element's atoms, and its marks are the means around their 10% and 90% points. Its count includes its share of the bonds, so a formally empty shell has one too.", "In our tests against measurement (in arXiv:1505.05245 and arXiv:2007.11150), r²SCAN put the d states of Zn and Cd 1.6 to 3.2 eV too high.", "Energies are from the Fermi level, and states are counted down to −17 eV. A shell may have gaps between its marks, so its centre is a mean and needn't be a level. Weight in a distant band can pull a mark far out, and the centre too.", "Densities of states are of both spins, and are converged to about 5%, except beside narrow peaks and in dips. Those at the Fermi level are averaged over about 0.1 eV, so beside a steep edge they take in its tail.", "The rest of the states lies in shells that aren't named, such as most elements' outer s, or in no orbital, as between the atoms. Most metals' empty p shells aren't projected on, so their neighbours' counts and shares take in part of that weight.", "The d shell of Y is wide enough to take in part of the neighbours' states, so its weight in the filled states and at the Fermi level can be too high.", "These states are calculated without spin–orbit coupling, which would split In 5p."], "values": {"filled_shells": {"Y 4d": {"electrons_per_atom": 2.3, "centre_eV": -1.95, "lower_mark_eV": -5.6, "upper_mark_eV": -0.2}, "Zn 3d": {"electrons_per_atom": 10.0, "centre_eV": -7.39, "lower_mark_eV": -7.5, "upper_mark_eV": -7.2}, "In 5s": {"electrons_per_atom": 1.2, "centre_eV": -5.06, "lower_mark_eV": -8.6, "upper_mark_eV": -1.3}, "In 5p": {"electrons_per_atom": 2.0, "centre_eV": -3.29, "lower_mark_eV": -7.6, "upper_mark_eV": -0.6}}, "states_at_the_fermi_level_per_eV_per_atom": 0.46, "mean_states_per_eV_per_atom_in_ranges_from_the_fermi_level": {"−1.5 to 0 eV": 0.5, "−0.3 to 0 eV": 0.48, "0 to 0.3 eV": 0.46, "0 to 1.5 eV": 0.45}, "shares_at_the_fermi_level_percent": {"In 5p": 52, "Y 4d": 26, "In 5s": 14, "the rest": 8}, "states_at_the_fermi_level_per_eV_per_atom_of_its_element": {"Y 4d": 0.97, "Zn 3d": 0.009, "In 5s": 0.085, "In 5p": 0.32}}, "structure": {"cell": {"a": 6.672, "c": 4.336}, "sites": [["Y", "1a", 0, 0, 0], ["Zn", "1c", 0.5, 0.5, 0], ["In", "2f", 0, 0.5, 0], ["In", "4k", 0.2639, 0.2639, 0.5]], "relaxed_in": "r²SCAN", "starting_structure": "a calculated one from the Alexandria database"}, "ground_state": {"method": "r²SCAN", "program": "our DFT code", "energy_above_hull_meV_per_atom": 92, "magnetic_order": "none"}, "notes_on_the_results": {"notes": ["Within 1.5 eV of the Fermi level the density of states, per eV and atom and averaged over about 0.1 eV, is highest (0.58) at +1.30 eV. Within 1.5 eV of the Fermi level it is lowest (0.36) at +0.45 eV."]}, "run_times": {"this_property": ["Our DFT code, r²SCAN single point with density of states (8 atoms, 288 k-points, 1,500-point k-mesh for the density of states): 18 s on 16 vCPUs (Intel Xeon)."]}}